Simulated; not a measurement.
{"material": "amorphous SiO₂/largely crystalline HfO₂ with an oxide layer of 50% Ce and 50% Li", "family": "dipole layers between amorphous silica and largely crystalline hafnia", "design": {"dopant": "Li", "codopant": "Ce", "share": 50}, "added_cations_1e14_per_cm2": {"Ce": 3.63, "Li": 3.63}, "method": "Learned potentials made this structure. NEP89 quenched the two films, and PET-MAD relaxed them, and then, with every mass set to 25 u, melted the middle of the stack at 5000 K, held it at 3200 K for 4.5 ps, cooled it to 1400 K in 9 ps and then to 100 K, and relaxed it. r²SCAN at 500 eV (PAW, Γ point, dipole correction) then relaxed it for up to 12 steps, towards 0.12 eV/Å. Atoms tagged 0 stayed where the potentials put them, and those tagged 2 moved as one body. The undoped stacks' and crystalline oxides' values were calculated beforehand in the DFT code, with the same PAW files. A threshold shift is the vacuum step of a blank, which is the same stack with a layer of HfO₂, less this stack's.", "check_against_measurements": "This method missed its check: for six elements, differences between mean shifts were 0.32 V off, where 0.25 was allowed and predicting no change gives 0.44. That supports a large change's direction, and not its size. The other quantities are unchecked. No measured shift was compared for Ce. No measured shift was compared for Li.", "limits": "There is no silicon channel, gate metal or fixed charge, and the layer was put at the interface by hand. The potentials have no explicit long-range electrostatics. PET-MAD's energies favour large dipoles more than r²SCAN's do, so it probably exaggerates differences between layers. The slab's free faces can set its gap. The melt's height is fixed by an assumed volume for each oxide, which the added thickness mostly repeats.", "note": "This is one small glass. Its step scatters from glass to glass by 0.6 to 1.2 V, depending on the layer, so only the mean of many is a prediction. A state's shares are as the DFT code divides it among the atoms, and another division would give other shares.", "zero_of_the_shifts": "The blank only adds HfO₂ to HfO₂, which should shift nothing, yet its vacuum step lies 0.26 ± 0.05 V from that of the stack with no layer, for an unknown cause. So the zero of these shifts is unsure by about that much, and those from the blank were mostly more negative than the measured ones.", "threshold_shift_of_all_cells_V": {"mean": -0.729, "standard_error": 0.064, "cells": 121, "mean_from_the_stack_with_no_layer": -0.467}, "r2SCAN": {"vacuum_step_hafnia_less_silica_eV": -0.624, "slab_gap_eV": 1.338, "highest_filled_state_shares": {"O": 0.95, "Si": 0.0, "Hf": 0.05, "Li": 0.0, "Ce": 0.0}, "lowest_empty_state_shares": {"O": 0.04, "Si": 0.0, "Hf": 0.0, "Li": 0.0, "Ce": 0.96}, "threshold_shift_V": -1.281, "largest_force_left_eV_per_angstrom": 0.157, "dopants": {"Ce": {"effective_coordination_number": 4.99, "oxygen_bond_angstrom": 2.226, "share_of_its_oxygens_on_Si": 0.47, "share_of_its_oxygens_on_Hf": 0.41}, "Li": {"effective_coordination_number": 3.1, "oxygen_bond_angstrom": 1.939, "share_of_its_oxygens_on_Si": 0.62, "share_of_its_oxygens_on_Hf": 0.38}}, "Si_O_Si_bridges": 43, "oxygens_on_one_Si": 10, "O_O_bonds": 0}, "structure_from_the_learned_potentials": {"cell_angstrom": [10.5, 10.5, 28.0], "elements": "O O O O O Si O Si O O O O Si O Si O Si O Si O O O O Si O Si Si Si O Si O O O Si O Si Si O Si Si O O Si O O Si O Si O O O O O O O Si Si O O O O Si O O O O O O Si O O Si O Hf O O O O Hf Hf O O Hf O O Hf O O Hf O Hf O O O O O Hf O Hf O O O O O O O Hf O O O Hf Hf Hf O O Hf O Hf Hf O O O Hf Hf Hf O O O O O O Hf Hf Hf O O Hf O O O O O O Hf Li O O O Li Li Li Ce O O Ce Ce O O O O Ce O", "tags": "000101110101011001100000000101101110000000101101110011000101111110111101122221211211221121212222121122221221211221121212221111222112111211111212111111111111111111", "positions_angstrom": [[1.98, 3.914, 7.884], [7.871, 2.614, 8.002], [5.545, 5.747, 6.506], [4.486, 7.639, 9.788], [4.013, 0.08, 5.925], [1.16, 0.99, 12.058], [3.22, 5.032, 10.318], [1.852, 5.644, 10.974], [9.98, 6.447, 5.124], [0.916, 9.888, 12.35], [4.756, 4.007, 8.273], [5.177, 1.438, 12.731], [0.583, 4.335, 8.613], [7.363, 0.103, 17.127], [6.114, 1.056, 14.012], [0.914, 9.46, 8.863], [7.845, 2.907, 6.386], [10.343, 1.638, 12.816], [2.065, 10.47, 9.487], [8.814, 4.104, 5.865], [8.344, 1.584, 5.551], [6.611, 7.559, 8.183], [1.002, 4.284, 5.47], [5.262, 9.753, 6.542], [1.362, 9.98, 6.349], [8.335, 0.04, 6.073], [10.143, 5.045, 5.964], [10.079, 9.022, 12.664], [5.351, 8.254, 5.918], [7.632, 7.943, 11.355], [9.191, 9.945, 13.738], [2.798, 0.661, 8.177], [10.319, 7.617, 13.307], [9.184, 1.102, 13.862], [2.536, 1.681, 12.58], [9.176, 7.733, 5.762], [5.084, 4.227, 6.704], [10.095, 8.07, 7.059], [2.203, 3.553, 6.296], [0.196, 9.522, 7.414], [6.27, 3.27, 6.136], [4.989, 9.603, 8.129], [3.966, 2.477, 12.303], [9.394, 0.018, 7.328], [8.528, 1.33, 10.212], [4.491, 4.154, 9.881], [2.123, 1.965, 5.991], [3.364, 8.057, 10.913], [2.13, 6.428, 15.335], [5.781, 4.932, 10.492], [6.756, 10.362, 6.413], [8.835, 9.25, 5.144], [1.978, 7.25, 10.698], [6.128, 10.007, 14.41], [10.26, 2.956, 8.786], [2.582, 0.539, 6.578], [6.294, 7.138, 6.635], [3.05, 9.625, 10.474], [7.734, 7.048, 5.954], [6.992, 7.729, 12.81], [8.181, 3.834, 10.39], [7.294, 4.995, 11.108], [6.758, 8.916, 10.3], [3.996, 7.617, 12.341], [1.293, 1.064, 10.427], [10.331, 5.324, 7.566], [4.288, 2.734, 10.693], [0.676, 5.071, 10.022], [8.754, 2.646, 9.367], [4.05, 3.824, 13.171], [3.7, 4.014, 5.887], [5.674, 8.478, 9.128], [9.108, 5.013, 18.958], [2.09, 7.441, 21.348], [5.588, 0.758, 22.876], [0.34, 1.072, 21.05], [5.587, 3.565, 22.814], [2.145, 2.464, 19.236], [9.091, 2.191, 21.344], [5.614, 1.263, 17.405], [0.462, 2.521, 17.284], [2.088, 0.758, 22.871], [3.847, 3.915, 18.716], [5.605, 7.321, 15.292], [5.591, 8.818, 22.822], [5.591, 7.442, 21.353], [0.449, 0.046, 17.203], [2.149, 10.269, 19.047], [3.841, 10.107, 22.448], [2.108, 7.728, 19.177], [0.342, 10.109, 22.446], [9.07, 7.739, 19.202], [3.839, 1.073, 21.056], [9.09, 6.006, 22.874], [5.585, 6.005, 22.876], [7.344, 8.85, 20.871], [2.116, 1.223, 17.638], [0.34, 6.325, 21.054], [9.196, 1.246, 17.438], [5.587, 7.702, 19.136], [2.088, 6.005, 22.869], [3.839, 6.325, 21.054], [2.086, 3.566, 22.809], [7.339, 6.326, 21.061], [3.773, 2.587, 17.164], [3.833, 3.595, 20.859], [0.337, 4.854, 22.438], [5.594, 10.268, 18.907], [0.339, 8.846, 20.868], [3.865, 5.33, 17.187], [0.339, 3.898, 18.712], [3.836, 4.855, 22.44], [5.588, 2.191, 21.347], [7.452, 2.678, 17.168], [2.068, 4.992, 18.894], [7.341, 10.108, 22.452], [5.606, 2.452, 19.105], [2.088, 2.19, 21.34], [7.364, 9.212, 18.753], [2.093, 8.816, 22.817], [9.088, 3.567, 22.812], [0.335, 3.596, 20.855], [2.091, 6.484, 17.41], [5.541, 6.49, 17.426], [0.37, 9.126, 18.736], [9.12, 10.261, 18.922], [7.338, 3.599, 20.861], [7.34, 1.076, 21.062], [9.091, 8.818, 22.826], [9.238, 1.531, 15.376], [3.852, 0.058, 17.078], [7.338, 4.856, 22.445], [7.357, 3.914, 18.756], [3.86, 9.136, 18.746], [7.383, 7.888, 17.216], [9.094, 0.759, 22.873], [9.136, 6.506, 17.503], [9.1, 2.463, 19.166], [5.603, 5.002, 18.945], [7.345, 5.319, 17.166], [7.061, 4.803, 12.701], [3.848, 8.849, 20.866], [0.326, 7.775, 17.26], [9.091, 7.444, 21.354], [8.571, 10.095, 9.902], [7.637, 1.563, 13.386], [5.683, 4.76, 15.068], [1.575, 5.304, 12.503], [7.368, 1.962, 11.524], [4.295, 8.855, 15.641], [4.357, 3.388, 15.38], [0.448, 5.81, 14.371], [7.888, 6.47, 10.724], [8.806, 6.602, 15.394], [5.004, 5.947, 13.443], [7.485, 8.33, 14.946], [0.294, 5.276, 17.051], [9.034, 8.846, 11.375], [3.813, 7.852, 17.204], [5.723, 1.928, 15.308], [7.679, 4.027, 15.075], [9.514, 4.125, 14.34]]}, "structure_after_r2SCAN": {"cell_angstrom": [10.5, 10.5, 28.0], "elements": "O O O O O Si O Si O O O O Si O Si O Si O Si O O O O Si O Si Si Si O Si O O O Si O Si Si O Si Si O O Si O O Si O Si O O O O O O O Si Si O O O O Si O O O O O O Si O O Si O Hf O O O O Hf Hf O O Hf O O Hf O O Hf O Hf O O O O O Hf O Hf O O O O O O O Hf O O O Hf Hf Hf O O Hf O Hf Hf O O O Hf Hf Hf O O O O O O Hf Hf Hf O O Hf O O O O O O Hf Li O O O Li Li Li Ce O O Ce Ce O O O O Ce O", "tags": "000101110101011001100000000101101110000000101101110011000101111110111101122221211211221121212222121122221221211221121212221111222112111211111212111111111111111111", "positions_angstrom": [[1.98, 3.914, 7.884], [7.871, 2.614, 8.002], [5.545, 5.747, 6.506], [4.696, 7.783, 10.0], [4.013, 0.08, 5.925], [1.247, 1.086, 11.92], [3.388, 5.186, 10.248], [2.009, 5.753, 10.877], [9.98, 6.447, 5.124], [1.1, 9.987, 12.24], [4.756, 4.007, 8.273], [5.251, 1.462, 12.569], [0.583, 4.335, 8.613], [7.639, 0.48, 16.862], [6.235, 1.152, 13.838], [0.914, 9.46, 8.863], [7.845, 2.907, 6.386], [10.403, 1.739, 12.568], [2.064, 10.492, 9.453], [8.814, 4.104, 5.865], [8.344, 1.584, 5.551], [6.611, 7.559, 8.183], [1.002, 4.284, 5.47], [5.262, 9.753, 6.542], [1.362, 9.98, 6.349], [8.335, 0.04, 6.073], [10.143, 5.045, 5.964], [10.262, 9.098, 12.416], [5.351, 8.254, 5.918], [7.86, 8.156, 11.11], [9.366, 9.995, 13.516], [2.798, 0.661, 8.177], [10.541, 7.645, 12.925], [9.267, 1.162, 13.586], [2.611, 1.733, 12.481], [9.176, 7.733, 5.762], [5.084, 4.227, 6.704], [10.095, 8.07, 7.059], [2.203, 3.553, 6.296], [0.196, 9.522, 7.414], [6.27, 3.27, 6.136], [4.989, 9.603, 8.129], [4.025, 2.532, 12.24], [9.394, 0.018, 7.328], [8.445, 1.43, 10.211], [4.614, 4.24, 9.861], [2.123, 1.965, 5.991], [3.428, 8.21, 10.944], [2.553, 6.615, 14.993], [5.939, 4.97, 10.394], [6.756, 10.362, 6.413], [8.835, 9.25, 5.144], [2.103, 7.351, 10.57], [6.069, 10.174, 14.409], [10.26, 2.956, 8.786], [2.582, 0.539, 6.578], [6.294, 7.138, 6.635], [3.105, 9.735, 10.431], [7.734, 7.048, 5.954], [7.25, 8.18, 12.573], [8.368, 4.07, 10.228], [7.432, 5.135, 11.015], [6.981, 9.139, 10.078], [3.893, 7.892, 12.451], [1.322, 1.157, 10.303], [10.331, 5.324, 7.566], [4.353, 2.833, 10.66], [0.808, 5.083, 10.021], [8.747, 2.734, 9.371], [4.072, 3.802, 13.201], [3.7, 4.014, 5.887], [5.77, 8.562, 9.122], [9.406, 5.415, 18.614], [2.395, 7.866, 21.012], [5.892, 1.182, 22.54], [0.644, 1.496, 20.714], [5.891, 3.99, 22.478], [2.416, 2.881, 18.888], [9.396, 2.615, 21.008], [5.91, 1.63, 17.142], [0.742, 2.905, 16.915], [2.392, 1.183, 22.535], [4.13, 4.301, 18.4], [5.777, 7.469, 15.065], [5.896, 9.243, 22.486], [5.896, 7.867, 21.017], [0.74, 0.422, 16.86], [2.43, 10.679, 18.721], [4.146, 10.531, 22.112], [2.402, 8.134, 18.85], [0.646, 10.533, 22.11], [9.37, 8.153, 18.855], [4.144, 1.497, 20.72], [9.395, 6.43, 22.538], [5.89, 6.429, 22.54], [7.649, 9.275, 20.535], [2.398, 1.609, 17.306], [0.644, 6.749, 20.718], [9.481, 1.608, 17.11], [5.875, 8.122, 18.819], [2.393, 6.429, 22.533], [4.144, 6.75, 20.718], [2.391, 3.99, 22.473], [7.644, 6.75, 20.725], [4.062, 2.961, 16.86], [4.138, 4.019, 20.523], [0.642, 5.279, 22.102], [5.872, 10.671, 18.62], [0.644, 9.27, 20.532], [4.134, 5.74, 16.931], [0.625, 4.269, 18.371], [4.14, 5.28, 22.104], [5.893, 2.615, 21.011], [7.706, 3.043, 16.846], [2.33, 5.402, 18.58], [7.646, 10.533, 22.116], [5.902, 2.863, 18.793], [2.393, 2.614, 21.004], [7.654, 9.608, 18.439], [2.398, 9.241, 22.481], [9.393, 3.991, 22.476], [0.639, 4.021, 20.519], [2.385, 6.88, 17.143], [5.824, 6.86, 17.166], [0.664, 9.522, 18.396], [9.425, 10.66, 18.598], [7.642, 4.024, 20.525], [7.645, 1.5, 20.726], [9.396, 9.242, 22.49], [9.368, 1.7, 15.054], [4.136, 0.441, 16.758], [7.643, 5.28, 22.109], [7.65, 4.303, 18.426], [4.14, 9.542, 18.424], [7.647, 8.247, 16.913], [9.399, 1.184, 22.537], [9.414, 6.894, 17.199], [9.399, 2.875, 18.817], [5.9, 5.39, 18.645], [7.618, 5.687, 16.816], [7.332, 4.919, 12.602], [4.153, 9.273, 20.53], [0.636, 8.144, 16.922], [9.396, 7.869, 21.018], [8.747, 10.283, 9.629], [7.707, 1.452, 13.089], [5.682, 4.932, 14.926], [1.936, 5.475, 12.46], [6.953, 1.516, 11.267], [4.548, 9.396, 15.39], [4.571, 3.415, 15.058], [0.527, 5.963, 14.21], [7.974, 6.636, 10.598], [9.129, 6.982, 15.108], [4.298, 6.131, 13.76], [7.602, 8.522, 14.651], [0.591, 5.662, 16.692], [9.297, 8.994, 11.068], [4.069, 8.254, 16.883], [6.022, 2.21, 15.024], [7.665, 4.306, 14.764], [9.667, 4.386, 14.221]]}, "run_times": ["melt and quench of 2 cells with the learned potential PET-MAD, 64 runs (162 atoms): 2,129 to 5,358 s each on 4 vCPUs (AMD EPYC, Intel Xeon).", "r²SCAN relaxation, 128 runs (162 atoms): 332 to 5,263 s each on 16 vCPUs (AMD EPYC, Intel Xeon).", "HSE06 single point, 4 runs (162 atoms): 456 to 1,578 s each on 16 vCPUs (AMD EPYC, Intel Xeon)."]}